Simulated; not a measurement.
{"formula": "Ba2Pd6ZnAs", "space_group": "C2/m", "property": "Bader charges", "method": {"name": "r²SCAN, with Bader's analysis of the density", "program": "our DFT code", "known_error": "In our tests on over 100 crystals, our DFT code's and VASP's mean charges of an element differed by 0.01 e in the median, and by about 0.3 e at most, in perchlorates, where our DFT code's match a calculation with all the electrons."}, "notes": ["Sites are numbered by element in the order of the structure's list, and are given only where an element's atoms differ by 0.05 e or more.", "A Bader charge is not an oxidation state: in a salt it's usually smaller, and in an alloy it also counts how the atoms share the space.", "Our own script averages the atoms' charges, and gives any maximum of the density on a bond between two like atoms of a non-metal or metalloid to those atoms.", "Electrons between the atoms, as in an electride, count as an atom's unless the density has a maximum there."], "structure": {"cell": {"a": 12.176, "b": 5.742, "c": 8.166, "beta": 130.06}, "sites": [["Ba", "4i", 0.2609, 0, 0.8085], ["Pd", "4i", 0.2472, 0, 0.3684], ["Pd", "8j", 0.0282, 0.238, 0.2925], ["Zn", "2a", 0, 0, 0], ["As", "2d", 0, 0.5, 0.5]], "relaxed_in": "r²SCAN", "starting_structure": "a calculated one from the Alexandria database"}, "values": {"mean_charges_e": {"Ba": 1.33, "Pd": -0.45, "Zn": 0.22, "As": -0.18}, "charges_of_unlike_sites_e": {"Pd1": -0.4, "Pd2": -0.47}, "mean_basin_volumes_Å3": {"Ba": 26.5, "Pd": 21.8, "Zn": 15.6, "As": 19.0}}, "ground_state": {"method": "r²SCAN", "program": "our DFT code", "energy_above_hull_meV_per_atom": 74, "magnetic_order": "none"}, "run_times": {"this_property": ["Our DFT code, r²SCAN single point with Bader charges (10 atoms, 486 k-points): 26 s on 16 vCPUs (Intel Xeon)."]}}